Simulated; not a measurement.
{"formula": "CaAgSb", "space_group": "Pnma", "property": "lattice thermal conductivity", "of": {"temperature_K": 300}, "method": {"name": "the phonons' Boltzmann equation with three-phonon, four-phonon and isotope scattering, and wave-like tunnelling between branches, on forces from r²SCAN", "program": "The DFT code, phono3py 4.13 and FourPhonon 1.3, with our own scripts for the force constants", "known_error": "In our test of r²SCAN near 300 K on 7 crystals with such strongly damped phonons, it was typically a factor of 1.4 from the measured value, and mostly too low."}, "notes": ["The conductivity is a mean over directions, for the perfect lattice as it is at 0 K, whether or not that survives to this temperature.", "The force constants were fitted to the forces in 118 randomly displaced supercells, with Born charges found by perturbation theory with r²SCAN.", "The strongest bonds set the cubic forces' share, which says little of a loosely held atom.", "The carriers' medians are weighted by the heat that each mode carries, and that of the free path needn't be the product of the other two. These medians follow whichever modes still carry the heat, so more scattering can raise them.", "Branches are counted from the lowest at each wavevector.", "The phonons' mesh has 637 wavevectors, and a listed mode's share of the heat is that of all its equivalent wavevectors together. The modes nearest Γ also stand for the longer waves that the mesh misses, so their shares, and those of the lowest frequencies, depend on the mesh. The four-phonon rates are sampled at random, so the lifetime and share of a mode that is scattered mostly that way can be far off.", "Tunnelling between branches is in the conductivity, and is left out of the shares of the heat and of the medians.", "The grains' walls are taken to scatter every phonon. The values by axis within one grain have the bulk crystal's tunnelling.", "Wavevectors q are in the reciprocal axes of the conventional cell.", "The values leave out spin–orbit coupling.", "The remaining notes are on the crystal's structure and ground state.", "A real form can lie above another if it is made at high pressure or temperature. DFT can also misrank two forms, as r²SCAN puts rutile above anatase, and hcp Co above bcc."], "caution": "Some of these results are doubtful; see the notes after them.", "values": {"conductivity_W_per_m_K": 0.6, "conductivity_by_axis_W_per_m_K": {"a": 0.62, "b": 0.58, "c": 0.61}, "isotopically_pure_conductivity_W_per_m_K": 0.61, "conductivity_in_100_nm_grains_W_per_m_K": 0.51, "conductivity_by_axis_within_one_100_nm_grain_W_per_m_K": {"a": 0.53, "b": 0.5, "c": 0.52}, "frequency_below_which_heat_is_carried_in_100_nm_grains_cm-1": {"50%": 38, "90%": 169}, "percent_of_heat_by_the_lowest_three_branches_in_100_nm_grains": 54, "lattice_thermal_diffusivity_mm2_per_s": 0.37, "isochoric_heat_capacity_MJ_per_m3_K": 1.61, "heat_carriers": {"median_free_path_nm": 8.4, "median_speed_km_per_s": 1.7, "median_lifetime_ps": 4.8, "percent_of_heat_capacity_that_carries_half_the_heat": 0.55}, "frequency_below_which_heat_is_carried_cm-1": {"50%": 29, "90%": 161}, "percent_of_heat_by_frequency_cm-1": {"0 to 20": 28, "20 to 40": 32, "40 to 60": 10, "60 to 80": 10, "80 to 100": 2, "100 to 120": 3, "120 to 140": 3, "140 to 160": 2, "160 to 180": 4, "180 to 200": 6}, "percent_of_heat_by_branch": {"1": 17, "2": 30, "3": 15, "4": 2, "5": 2, "6": 2, "7 to 36": 32}, "modes_that_carry_the_most_heat": [{"branch": 2, "at": "q = (0, 1/13, 0)", "equivalent_wavevectors": 2, "frequency_cm-1": 14, "speed_km_per_s": 2.4, "lifetime_ps": 51, "percent_of_heat": 4.8}, {"branch": 2, "at": "q = (0, 0, 1/7)", "equivalent_wavevectors": 2, "frequency_cm-1": 14, "speed_km_per_s": 2.3, "lifetime_ps": 49, "percent_of_heat": 4.3}, {"branch": 2, "at": "q = (1/7, 1/13, 0)", "equivalent_wavevectors": 4, "frequency_cm-1": 19, "speed_km_per_s": 2.0, "lifetime_ps": 32, "percent_of_heat": 4.0}, {"branch": 3, "at": "q = (1/7, 0, 0)", "equivalent_wavevectors": 2, "frequency_cm-1": 24, "speed_km_per_s": 3.6, "lifetime_ps": 16, "percent_of_heat": 3.8}, {"branch": 2, "at": "q = (1/7, 1/13, 1/7)", "equivalent_wavevectors": 8, "frequency_cm-1": 23, "speed_km_per_s": 2.1, "lifetime_ps": 15, "percent_of_heat": 3.5}, {"branch": 3, "at": "q = (1/7, 0, 1/7)", "equivalent_wavevectors": 4, "frequency_cm-1": 30, "speed_km_per_s": 3.1, "lifetime_ps": 8.6, "percent_of_heat": 2.4}, {"branch": 3, "at": "q = (0, 0, 1/7)", "equivalent_wavevectors": 2, "frequency_cm-1": 22, "speed_km_per_s": 3.7, "lifetime_ps": 10, "percent_of_heat": 2.3}, {"branch": 1, "at": "q = (1/7, 0, 1/7)", "equivalent_wavevectors": 4, "frequency_cm-1": 18, "speed_km_per_s": 2.1, "lifetime_ps": 18, "percent_of_heat": 2.3}], "heat_capacity_weighted_anharmonic_linewidth_percent_of_frequency": 6.0, "cubic_forces_at_classical_thermal_displacements_percent_of_harmonic": 23, "four_phonon_percent_of_heat_carrying_phonons_scattering": 26, "tunnelling_percent_of_conductivity": 22}, "measured": ["Measured: thermal conductivity 0.59 W/(m K) (polycrystal, 98% dense, 300 K, less the electrons' part, laser flash with Dulong-Petit heat capacity)."], "structure": {"cell": {"a": 7.713, "b": 4.586, "c": 8.47}, "sites": [["Ca", "4c", 0.0223, 0.25, 0.1932], ["Ag", "4c", 0.1382, 0.25, 0.5634], ["Sb", "4c", 0.2566, 0.25, 0.8847]], "relaxed_in": "r²SCAN", "starting_structure": "a measured one from the Crystallography Open Database"}, "ground_state": {"method": "r²SCAN", "program": "dft", "energy_above_hull_meV_per_atom": 7, "magnetic_order": "none"}, "notes_on_the_results": {"notes": ["The conductivity would be 45% higher without four-phonon scattering, and unchanged in the relaxation-time approximation.", "Our own correction for the longest sound waves, which phono3py's mesh samples poorly, gives 13% of the conductivity.", "Tunnelling isn't calculated again for the mean values without four-phonon scattering, with one isotope of each element and in grains, but is held at 0.13 W/(m K).", "By the fitted force constants, the lowest optical mode at Γ is 38 cm⁻¹, with 70% of its kinetic energy on Ag and 26% on Sb; and the lowest mode of the waves that double the cell, at q = (1/2, 0, 0), is 32 cm⁻¹, with 58% of its kinetic energy on Ag and 35% on Sb. Under 40 cm⁻¹ the fit can be off by tens of cm⁻¹, and can hide a weak instability.", "At 300 K its phonons are strongly damped. Heat then also shifts their frequencies, which is left out, and can change the value by a third or more.", "A separate calculation of its harmonic spectrum, by frozen waves, found no imaginary mode at its own wavevectors.", "The remaining notes are on the crystal's structure and ground state.", "The crystal lies 7 meV per atom above another structure of this formula, one built by analogy with a form of CaAgAs, in space group P-62m.", "In r²SCAN, a gap as narrow as this crystal's is often half the real one, or less."]}, "run_times": {"this_property": ["Drawing of randomly displaced supercells: 1 s on 4 vCPUs (Intel Xeon).", "r²SCAN single point, 122 runs: from 20 s (36 atoms, 18 k-points) to 2.4 min (60 atoms, 40 k-points) on 16 vCPUs (AMD EPYC), summing to 1.7 h.", "r²SCAN DFPT permittivity and Born charges with their ground state (12 atoms, 144 k-points, further k-points of its own for the field's response): 3.4 min on 16 vCPUs (AMD EPYC).", "phono3py and FourPhonon, phonon Boltzmann transport with three-phonon scattering and randomly sampled four-phonon processes, after a fit of force constants to given forces (12 atoms, 637 three-phonon q-points): 2.9 min on 16 vCPUs (AMD EPYC).", "Together these used 29 vCPU-hours."]}}